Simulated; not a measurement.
{"material": "amorphous BNbO₄ on Si", "family": "amorphous insulators on silicon, germanium and other cubic channels", "design": {"channel": "Si", "host": "B", "guest": "Nb", "share": 0.5, "nitrogen": 0}, "what": "one cell of amorphous BNbO₄", "formula": "Nb18B18O72", "method": "Quenched from the melt with the learned potential PET-MAD, which also gave the vibrations, and relaxed with its cell in r²SCAN (our DFT code). The gap with vibrations is from one snapshot, so its difference from the gap at rest is noisy. A gap is at Γ. It passes over one filled level for every 20 anions, and up to as many empty ones that are spread over fewer than ten atoms. The number of empty levels that are passed over is 0 in r²SCAN, 0 in HSE06, and in dielectric-dependent PBE0 0 at rest and 4 in the snapshot. So those four gaps may not all end on the same level. With no empty level passed over in each, and the same filled ones, the gaps would be 3.88, 4.95, 6.29 and 5.80 eV. Our DFT code is version 0.2.0, and VASP is version 6.6.1, in our patched build r10. PET-MAD gives forces in two ways, as the gradient of its energy and by a quicker direct prediction, which needn't agree with it. This cell was quenched with the gradient, and the glasses in the method's own check against measurements with the direct forces. The optical permittivity is from r²SCAN in VASP.", "check_against_measurements": {"summary": "This method failed its check, against internal photoemission from one group on 12 channels and photoemission from seven groups on silicon. Between channels, a change in the insulator's conduction edge over the channel's valence edge was 0.68 eV off (root mean square), where 0.5 was allowed and predicting no change gives 0.70. A change of insulator was 0.69 eV off for electrons, against 0.64, and 0.87 for holes, against 0.92. Without silica, both were about twice as far off as predicting no change. Against internal photoemission, the conduction edges of insulators other than silica lay 0.5 eV too low on silicon, on average, and 0.5 eV too high on germanium. Barriers for holes were 0.7 eV too high on average, and Al₂O₃'s and HfO₂'s on silicon 0.9 to 2.3 eV too high. Nine of the alloy channels weren't compared, SiGe among them. The channel's gap, which the barrier for electrons subtracts, is unchecked, as are the density, the permittivity and the bonds.", "properties": {}}, "caveats": ["By our own rule, a cell is partly crystallised if its cations' strongest Bragg peak is over half a perfect crystal's. Glassy ones have 0.15 to 0.4 of it, and some lie between.", "The hybrid's gaps of these glasses can miss those of real films by about 2 eV either way. Silica's is 9.9 eV against a measured 8.9 (Afanas'ev and Stesmans, 2000)."], "quench_ps": 14.1, "partly_crystallised": false, "density_g_cm3": 3.051, "optical_permittivity_zz": 3.221, "gap_ev": {"r2scan": 3.876, "hse06": 4.951, "dielectric_dependent_pbe0": 6.288, "dielectric_dependent_pbe0_with_vibrations": 6.219}, "cations": {"B": {"anions_around": 3.0, "median_bond_angstrom": 1.368}, "Nb": {"anions_around": 5.278, "median_bond_angstrom": 1.938}}, "largest_force_left_ev_angstrom": 0.574, "structure_from_learned_potential": {"lattice_angstrom": [[12.126, 0.0, 0.0], [0.0, 12.126, 0.0], [0.0, 0.0, 12.126]], "sites_fractional": [["O", 0.4458, 0.9638, 0.5368], ["B", 0.1939, 0.004, 0.0983], ["O", 0.8305, 0.3257, 0.2977], ["O", 0.413, 0.6765, 0.8181], ["Nb", 0.4079, 0.8787, 0.4315], ["B", 0.9402, 0.0097, 0.3949], ["O", 0.6901, 0.1206, 0.4557], ["O", 0.989, 0.4572, 0.4091], ["B", 0.9923, 0.9126, 0.5756], ["O", 0.6364, 0.7967, 0.9864], ["O", 0.288, 0.7414, 0.1935], ["O", 0.886, 0.6845, 0.3363], ["Nb", 0.4132, 0.9863, 0.892], ["O", 0.9346, 0.1142, 0.3532], ["O", 0.7464, 0.0782, 0.0972], ["O", 0.2536, 0.0658, 0.17], ["B", 0.3381, 0.6609, 0.1317], ["B", 0.747, 0.3893, 0.3436], ["O", 0.5372, 0.039, 0.8149], ["O", 0.665, 0.2299, 0.8893], ["O", 0.637, 0.5201, 0.6201], ["O", 0.5627, 0.5237, 0.405], ["O", 0.6479, 0.665, 0.8242], ["O", 0.0161, 0.6847, 0.8288], ["O", 0.2101, 0.8917, 0.094], ["B", 0.3294, 0.4572, 0.1696], ["Nb", 0.7991, 0.8186, 0.286], ["O", 0.9855, 0.9933, 0.4963], ["O", 0.8358, 0.3765, 0.0481], ["O", 0.9035, 0.9211, 0.3325], ["O", 0.4418, 0.8472, 0.923], ["O", 0.9322, 0.052, 0.0416], ["O", 0.2764, 0.4045, 0.254], ["Nb", 0.5434, 0.4143, 0.5218], ["Nb", 0.9439, 0.2689, 0.3882], ["Nb", 0.001, 0.6217, 0.4119], ["O", 0.7211, 0.4867, 0.2923], ["O", 0.6961, 0.818, 0.4064], ["O", 0.0456, 0.869, 0.8799], ["O", 0.1245, 0.0505, 0.0223], ["Nb", 0.7102, 0.4591, 0.9854], ["O", 0.5696, 0.0569, 0.1747], ["B", 0.8928, 0.7232, 0.6048], ["O", 0.2666, 0.6457, 0.5939], ["O", 0.4112, 0.1977, 0.2735], ["O", 0.1323, 0.5816, 0.329], ["O", 0.3294, 0.5007, 0.7791], ["O", 0.1603, 0.8588, 0.2787], ["Nb", 0.9888, 0.3701, 0.0541], ["B", 0.5202, 0.3744, 0.1399], ["O", 0.0816, 0.7613, 0.4288], ["Nb", 0.1159, 0.9792, 0.7939], ["Nb", 0.5164, 0.6889, 0.9413], ["B", 0.2209, 0.8299, 0.1887], ["O", 0.1144, 0.4914, 0.7011], ["O", 0.6954, 0.4456, 0.8372], ["Nb", 0.7656, 0.7149, 0.0018], ["Nb", 0.1534, 0.4286, 0.3526], ["O", 0.4816, 0.5297, 0.9085], ["B", 0.6417, 0.5555, 0.3342], ["O", 0.8865, 0.2588, 0.5274], ["O", 0.4705, 0.312, 0.4208], ["Nb", 0.7252, 0.2188, 0.5506], ["Nb", 0.6826, 0.1069, 0.8236], ["O", 0.7877, 0.0313, 0.9134], ["O", 0.7099, 0.9264, 0.2133], ["O", 0.8772, 0.4987, 0.7381], ["Nb", 0.7225, 0.5717, 0.7309], ["B", 0.4059, 0.5629, 0.8319], ["O", 0.0949, 0.2777, 0.3613], ["O", 0.0421, 0.4503, 0.9296], ["B", 0.4748, 0.2839, 0.3152], ["O", 0.5455, 0.3334, 0.2424], ["O", 0.2915, 0.5588, 0.1389], ["O", 0.6019, 0.3792, 0.0644], ["Nb", 0.0085, 0.5323, 0.7999], ["B", 0.1665, 0.8168, 0.3851], ["O", 0.2741, 0.997, 0.8202], ["B", 0.6749, 0.0201, 0.1619], ["B", 0.9755, 0.7822, 0.8735], ["B", 0.6131, 0.7461, 0.3805], ["O", 0.8017, 0.6927, 0.6607], ["O", 0.414, 0.4574, 0.5835], ["O", 0.046, 0.4157, 0.1798], ["O", 0.5082, 0.7564, 0.4145], ["B", 0.0276, 0.1087, 0.0318], ["O", 0.8704, 0.7908, 0.9098], ["O", 0.7019, 0.3587, 0.4421], ["Nb", 0.2664, 0.5107, 0.6315], ["O", 0.0481, 0.1023, 0.8081], ["O", 0.41, 0.0608, 0.0256], ["O", 0.4108, 0.9535, 0.2923], ["O", 0.43, 0.6835, 0.0728], ["B", 0.8226, 0.0544, 0.0182], ["O", 0.075, 0.925, 0.6524], ["O", 0.9607, 0.6412, 0.5637], ["O", 0.6484, 0.6665, 0.3051], ["O", 0.2135, 0.4339, 0.4909], ["O", 0.2574, 0.8417, 0.4473], ["O", 0.0295, 0.2212, 0.0381], ["O", 0.6439, 0.5973, 0.0332], ["Nb", 0.4127, 0.0703, 0.1909], ["O", 0.9138, 0.833, 0.5859], ["O", 0.7472, 0.1331, 0.6851], ["O", 0.8321, 0.5749, 0.961], ["O", 0.4175, 0.4125, 0.1157], ["O", 0.5969, 0.2938, 0.608], ["O", 0.8193, 0.7527, 0.1412]]}, "structure_after_r2scan": {"lattice_angstrom": [[12.045, -0.072, -0.301], [-0.072, 11.625, -0.255], [-0.301, -0.255, 11.749]], "sites_fractional": [["O", 0.4623, 0.9795, 0.6107], ["B", 0.1388, 0.9785, 0.1657], ["O", 0.8234, 0.336, 0.2791], ["O", 0.3874, 0.7198, 0.8294], ["Nb", 0.4147, 0.9015, 0.4904], ["B", 0.9426, 0.0123, 0.394], ["O", 0.6928, 0.1234, 0.4319], ["O", 0.0012, 0.4456, 0.4137], ["B", 0.9959, 0.9189, 0.5789], ["O", 0.6909, 0.801, 0.9735], ["O", 0.3251, 0.8243, 0.1571], ["O", 0.8945, 0.6736, 0.3785], ["Nb", 0.4394, 0.0167, 0.8855], ["O", 0.9318, 0.116, 0.3471], ["O", 0.6711, 0.028, 0.068], ["O", 0.2388, 0.0315, 0.1956], ["B", 0.3811, 0.722, 0.1318], ["B", 0.7377, 0.4, 0.3245], ["O", 0.5446, 0.1306, 0.8384], ["O", 0.7547, 0.2768, 0.9007], ["O", 0.6428, 0.537, 0.5827], ["O", 0.5401, 0.5314, 0.3775], ["O", 0.6188, 0.6778, 0.7858], ["O", 0.0381, 0.6345, 0.8343], ["O", 0.1327, 0.8633, 0.1866], ["B", 0.3565, 0.5108, 0.1719], ["Nb", 0.8064, 0.7983, 0.3005], ["O", 0.9847, 0.0053, 0.5036], ["O", 0.8356, 0.4345, 0.0515], ["O", 0.9157, 0.9114, 0.3309], ["O", 0.5098, 0.8833, 0.8907], ["O", 0.8692, 0.0062, 0.0772], ["O", 0.2893, 0.4348, 0.2229], ["Nb", 0.533, 0.4236, 0.5031], ["Nb", 0.9409, 0.2836, 0.3751], ["Nb", 0.027, 0.6207, 0.4354], ["O", 0.7084, 0.5016, 0.278], ["O", 0.7163, 0.8374, 0.432], ["O", 0.1015, 0.8231, 0.8857], ["O", 0.0596, 0.0452, 0.1207], ["Nb", 0.6993, 0.4452, 0.9467], ["O", 0.538, 0.968, 0.1923], ["B", 0.9072, 0.7238, 0.6232], ["O", 0.1907, 0.6091, 0.5412], ["O", 0.4173, 0.1878, 0.2346], ["O", 0.1243, 0.5787, 0.3139], ["O", 0.2993, 0.5432, 0.7523], ["O", 0.2579, 0.797, 0.3365], ["Nb", 0.9637, 0.3523, 0.031], ["B", 0.5258, 0.3926, 0.1215], ["O", 0.0923, 0.7761, 0.4379], ["Nb", 0.1422, 0.9561, 0.8078], ["Nb", 0.5309, 0.7091, 0.92], ["B", 0.234, 0.8234, 0.2274], ["O", 0.1061, 0.4313, 0.6679], ["O", 0.6523, 0.441, 0.7952], ["Nb", 0.7932, 0.6957, 0.0058], ["Nb", 0.157, 0.4193, 0.3085], ["O", 0.4612, 0.5541, 0.8865], ["B", 0.629, 0.5698, 0.326], ["O", 0.8846, 0.2686, 0.5185], ["O", 0.4624, 0.3111, 0.3944], ["Nb", 0.7254, 0.2303, 0.5325], ["Nb", 0.6997, 0.1499, 0.8241], ["O", 0.7707, 0.0322, 0.9017], ["O", 0.7162, 0.8924, 0.2083], ["O", 0.8572, 0.466, 0.6921], ["Nb", 0.7172, 0.5765, 0.7189], ["B", 0.3779, 0.6011, 0.8201], ["O", 0.0817, 0.2719, 0.3077], ["O", 0.0041, 0.3941, 0.8829], ["B", 0.4752, 0.2812, 0.2856], ["O", 0.5468, 0.3326, 0.2167], ["O", 0.3304, 0.626, 0.1712], ["O", 0.5904, 0.3729, 0.0313], ["Nb", 0.9944, 0.4936, 0.7565], ["B", 0.1995, 0.8086, 0.4366], ["O", 0.298, 0.9959, 0.8104], ["B", 0.6428, 0.962, 0.1567], ["B", 0.0225, 0.7378, 0.8933], ["B", 0.6235, 0.7722, 0.4082], ["O", 0.8177, 0.699, 0.6826], ["O", 0.4062, 0.4671, 0.5735], ["O", 0.0621, 0.4107, 0.1359], ["O", 0.5223, 0.7862, 0.4496], ["B", 0.9584, 0.0802, 0.0841], ["O", 0.9319, 0.7558, 0.9549], ["O", 0.6939, 0.3664, 0.4223], ["Nb", 0.245, 0.4864, 0.603], ["O", 0.0734, 0.0705, 0.8668], ["O", 0.3997, 0.0469, 0.0309], ["O", 0.4023, 0.9956, 0.3643], ["O", 0.4709, 0.7272, 0.0699], ["B", 0.7706, 0.0194, 0.0181], ["O", 0.0825, 0.9302, 0.6587], ["O", 0.9811, 0.6363, 0.599], ["O", 0.6482, 0.688, 0.3211], ["O", 0.2256, 0.3999, 0.4508], ["O", 0.2659, 0.8524, 0.5264], ["O", 0.9436, 0.1935, 0.0568], ["O", 0.6494, 0.5937, 0.008], ["Nb", 0.3964, 0.034, 0.2052], ["O", 0.9197, 0.8329, 0.5857], ["O", 0.7466, 0.149, 0.6785], ["O", 0.808, 0.5698, 0.8851], ["O", 0.4475, 0.4757, 0.1163], ["O", 0.5923, 0.3019, 0.5895], ["O", 0.8276, 0.7024, 0.1634]]}, "run_times": ["r²SCAN and HSE06 on the channel's crystal in our DFT code (8 atoms): 26 s on 16 vCPUs (Intel Xeon).", "melt and quench of the insulator on the channel with PET-MAD, 10 runs (224 atoms): 628 to 1,388 s each on 16 vCPUs (AMD EPYC, Intel Xeon).", "r²SCAN relaxation of the stack in our DFT code, 10 runs (224 atoms): 188 to 330 s each on 16 vCPUs (Intel Xeon).", "melt, quench and vibrations of the glass with PET-MAD, on its energy's gradient, 6 runs (108 atoms): 3,241 to 3,745 s each on 4 vCPUs (AMD EPYC).", "r²SCAN relaxation of the glass in our DFT code, 6 runs (108 atoms): 176 to 920 s each on 16 vCPUs (AMD EPYC, Intel Xeon).", "levels of the glass in our DFT code, once with HSE06 and twice with dielectric-dependent PBE0, 6 runs (108 atoms): 249 to 489 s each on 16 vCPUs (AMD EPYC, Intel Xeon)."]}